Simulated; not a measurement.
{"formula": "Nd2BiN", "space_group": "P4/nmm", "property": "surface energy and work function", "of": {"face": "(0 0 1)", "termination": "Nd, with Bi at 0.19 Å beneath it as cut"}, "method": {"name": "r²SCAN+rVV10 on a slab", "program": "our DFT code", "known_error": "In our r²SCAN tests, work functions were 0.2 eV too low on average and up to 0.7 (37 faces of 16 crystals), and five elements' mean surface energies within 21% of measurement; compounds' are untested."}, "notes": ["The surface stress is rough: in our test on one face of a metal, it went from 0.8 to 1.9 N/m with the mesh and the thickness.", "The cut breaks 9.0 Nd–Bi (3.44 Å) bonds per nm², for the two new faces together.", "The slab is bare and stoichiometric. A learned potential (PET-OMat) chose its cut and starting positions, from which r²SCAN+rVV10 relaxed it. A reconstruction may have been missed, and no other thickness was tried.", "The values leave out spin–orbit coupling.", "The remaining notes are on the crystal's structure and ground state.", "Nd is calculated as trivalent, with its 4f electrons held in the core, so their moment and levels are left out. Its PAW file is pslibrary's, regenerated with an added f projector that was set by agreement with VASP.", "The ground state's values with spin–orbit coupling are our DFT code's without it, plus the changes that VASP finds in r²SCAN, since our DFT code can't add it with our PAW files that hold 4f electrons in the core."], "caution": "The crystal's structure or ground state is in some doubt; see the notes after the results.", "structure": {"origin_choice": 2, "cell": {"a": 4.705, "c": 9.347}, "sites": [["Nd", "2a", 0.75, 0.25, 0], ["Nd", "2c", 0.25, 0.25, 0.3262], ["Bi", "2c", 0.25, 0.25, 0.6942], ["N", "2c", 0.25, 0.25, 0.0826]], "relaxed_in": "r²SCAN+rVV10", "starting_structure": "a calculated one from the Materials Project", "slab": {"atoms": 16, "thickness_A": 18.7, "surface_cell": {"a": 4.71, "b": 4.71, "gamma": 90.0}}}, "values": {"surface_energy_J_per_m2": 0.48, "work_function_eV": 3.82, "tensile_surface_stress_averaged_over_directions_N_per_m": 0.6, "outer_atoms_move_out_from_slab_middle_A": {"Nd": -0.05}}, "ground_state": {"method": "r²SCAN+rVV10", "program": "our DFT code", "energy_above_hull_meV_per_atom": 10, "magnetic_order_without_4f_moments": "none"}, "notes_on_the_results": {"notes": ["The remaining notes are on the crystal's structure and ground state.", "The ground state's bands, in r²SCAN+rVV10, touch or overlap only slightly, and that functional can close a real gap."]}, "run_times": {"this_property": ["The learned potential PET-OMat, first guess at the structure, which DFT may not use (8 atoms): 11 s on 4 vCPUs (Intel Xeon).", "The learned potential PET-OMat, screening and relaxations of candidate slabs, 3 runs (at most 112 atoms): from 31 s (1 face) to 3.6 min (13 faces) on 16 vCPUs (AMD EPYC), summing to 4.8 min.", "Our DFT code, r²SCAN+rVV10 relaxation in a fixed cell, 3 runs (cell with vacuum, 6 steps): from 38 s (16 atoms, 64 k-points) to 54 s (32 atoms, 24 k-points) on 16 vCPUs (AMD EPYC), summing to 2.4 min.", "Our DFT code, r²SCAN+rVV10 single point, 6 runs: from 14 s (16 atoms, 144 k-points, cell with vacuum) to 68 s (32 atoms, 54 k-points, cell with vacuum) on 16 vCPUs, summing to 3.4 min.", "Together these used 2.8 vCPU-hours.", "These runs were for 3 cuts of its faces together."]}}